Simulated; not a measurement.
{"material": "amorphous Si₅₀P₂₂B₁₇Zr₁₁ oxide", "family": "silicate glasses and oxynitrides", "design": {"base": "Si", "second": "Zr", "second_percent": 11, "third": "B", "third_percent": 17, "fourth": "P", "fourth_percent": 22, "nitrogen": 0}, "nominal_atomic_percent": {"B": 5.62, "O": 66.94, "P": 7.27, "Si": 16.53, "Zr": 3.64}, "method": "One cell of this glass, which learned potentials quenched from the melt and DFT then relaxed. One cell's values scatter about the glass's. Springs kept the hot anions from pairing. So fast a quench leaves more disorder than a real glass has, and the composition may really crystallise or unmix. VASP then calculated the cells in r²SCAN+rVV10 at one k-point, without spin. A cell counts as relaxed if no force is over 0.15 eV/Å. A learned potential proposes how the ions follow a strain or a field, and directions in which it slides are pinned. That can leave one cell's modulus a fifth too high. The moduli are Voigt's averages, an upper bound. Neighbours are counted within 1.32 times the cation's usual distance to its three nearest anions, and their means are over the cations. The mean bond length averages each kind of bond's median. The formation energy is from the elements' crystals and molecules, whose runs had their own cutoff and k-meshes, with no correction. The electrons' responses are plain r²SCAN's. The spectrum is of independent electrons on a finer mesh, with the empty bands raised by HSE06's shift. Tauc's line is fitted where α is 30,000 to 200,000 per cm, and no gap is given where it ends well below the cells' lowest transitions. The index is at 633 nm, from ε∞ in a finite field, with that spectrum's dispersion.", "check_against_measurements": {"summary": "Against measurements on dense films and bulk glasses of oxides and oxynitrides, this method's mean error, and its root-mean-square error in a change, were: density 1% low and 5% (45 cases); Young's modulus 18% low and 21% (29 cases); index 1% high and 3% (34 cases); dielectric constant κ 3% low and 37% (76 cases); Tauc gap 13% low and 23% (31 cases, and 1 with no value). Over amorphous materials of all sorts, they were 1% high and 2% for 50 bond lengths, and 1% high and 13% for 53 coordination numbers. No formation energy or thermal conductivity was compared.", "properties": {"density": {"bar": "met", "least_change_taken_as_resolved": "12%"}, "Young's modulus": {"bar": "missed, with an error in a change of 21% (23% among films), against a bar of 11% and 64% for predicting no change", "least_change_taken_as_resolved": "26%"}, "refractive index": {"bar": "missed, with an error in a change of 4.1% among films, against a bar of 3.5% and 19% for predicting no change", "least_change_taken_as_resolved": "7%"}, "dielectric constant κ": {"bar": "missed, with an error in a change of 37% (45% among films), against a bar of 15% and 90% for predicting no change", "least_change_taken_as_resolved": "57%"}, "Tauc gap": {"bar": "missed, with an error in a change of 23%, against a bar of 9% and 39% for predicting no change", "least_change_taken_as_resolved": "26%"}, "mean bond length": {"bar": "missed, with an error in a change of 2.7% among films, against a bar of 2% and 22% for predicting no change", "least_change_taken_as_resolved": "4%"}, "mean coordination number": {"bar": "missed, with an error in a change of 13% (15% among films), against a bar of 10% and 69% for predicting no change", "least_change_taken_as_resolved": "17%"}}}, "atoms_in_the_cell": {"B": 6, "O": 69, "P": 8, "Si": 17, "Zr": 3}, "density_g_per_cm3": 2.552, "youngs_modulus_gpa": 62.929, "mean_coordination": 4.059, "mean_bond_length_angstrom": 1.633, "formation_energy_ev_per_atom": -2.771, "static_dielectric_constant": 4.752, "refractive_index": 1.546, "tauc_gap_ev": 6.017, "bulk_modulus_gpa": 39.988, "shear_modulus_gpa": 25.421, "electronic_dielectric_constant": 2.358, "hse06_gap_between_levels_at_gamma_ev": 5.659, "failures": [], "structure_from_the_learned_potential": {"cubic_cell_side_angstrom": 11.202, "positions_angstrom": {"B": [[5.632, 8.366, 2.826], [5.762, 6.814, 9.109], [9.458, 5.233, 10.785], [4.399, 9.73, 1.256], [10.034, 8.637, 8.944], [0.231, 10.129, 5.276]], "O": [[1.453, 4.288, 5.304], [2.309, 3.586, 2.042], [7.049, 2.725, 1.608], [3.951, 5.373, 1.584], [8.819, 4.17, 0.185], [6.069, 8.155, 4.104], [5.164, 9.571, 2.393], [7.318, 9.482, 0.553], [1.3, 6.303, 6.893], [9.53, 8.095, 3.929], [8.366, 2.003, 6.444], [2.69, 1.003, 0.018], [0.407, 3.753, 9.072], [5.824, 1.424, 5.917], [6.953, 9.066, 6.526], [0.093, 7.126, 2.45], [9.719, 8.932, 10.245], [5.905, 7.389, 10.382], [3.771, 5.39, 5.275], [4.972, 7.392, 6.169], [0.678, 9.07, 6.034], [2.867, 0.724, 6.491], [2.081, 4.99, 11.091], [4.652, 6.167, 8.747], [9.194, 2.823, 8.599], [9.145, 11.161, 0.271], [6.779, 9.482, 9.173], [10.448, 4.532, 6.948], [0.93, 1.883, 7.54], [9.107, 5.731, 2.857], [1.358, 9.056, 2.758], [10.646, 5.989, 4.94], [4.779, 10.098, 5.418], [7.965, 6.328, 5.195], [4.836, 1.464, 9.689], [3.497, 2.856, 5.011], [2.613, 2.661, 9.232], [5.905, 5.178, 3.345], [2.672, 8.299, 7.739], [0.452, 0.245, 5.789], [10.879, 10.04, 4.089], [3.076, 4.245, 7.21], [0.456, 2.543, 3.48], [4.86, 9.652, 11.173], [6.575, 3.951, 5.918], [9.535, 0.355, 8.017], [7.548, 2.206, 4.073], [9.036, 8.477, 8.025], [10.125, 9.277, 1.673], [0.465, 2.314, 0.912], [6.803, 0.593, 11.022], [3.982, 3.312, 0.213], [6.807, 7.038, 8.221], [0.444, 10.585, 11.086], [0.127, 8.441, 8.598], [5.617, 7.356, 1.908], [5.255, 1.282, 3.126], [10.016, 6.187, 0.342], [6.737, 3.148, 10.276], [1.381, 10.614, 7.981], [1.245, 0.288, 1.971], [7.235, 1.29, 8.505], [9.554, 5.297, 9.408], [6.443, 5.144, 0.749], [0.03, 4.506, 1.89], [3.088, 10.008, 1.389], [7.506, 0.251, 2.171], [2.801, 10.904, 3.771], [0.552, 1.402, 9.933]], "P": [[2.993, 4.397, 0.855], [1.124, 2.417, 9.007], [1.461, 0.513, 6.911], [8.671, 1.519, 7.873], [2.096, 10.369, 2.562], [0.732, 3.168, 2.205], [2.971, 4.086, 5.691], [7.711, 10.968, 0.742]], "Si": [[5.637, 8.797, 5.598], [10.42, 5.915, 1.91], [7.276, 3.809, 0.455], [0.375, 5.323, 6.04], [1.24, 8.969, 7.567], [1.082, 0.836, 0.364], [7.012, 2.43, 5.597], [5.513, 5.744, 1.91], [10.128, 4.15, 8.447], [6.2, 8.954, 10.597], [9.271, 6.554, 4.282], [6.416, 1.654, 9.832], [3.556, 2.074, 10.437], [10.839, 8.67, 3.034], [6.756, 1.666, 2.789], [7.43, 8.535, 7.972], [10.268, 9.88, 0.221]], "Zr": [[4.247, 0.793, 4.876], [6.098, 5.719, 5.198], [3.338, 6.448, 7.228]]}}, "structure_relaxed_by_dft": {"cubic_cell_side_angstrom": 11.215, "positions_angstrom": {"B": [[5.638, 8.366, 2.838], [5.769, 6.823, 9.127], [9.472, 5.229, 10.802], [4.405, 9.744, 1.266], [10.044, 8.651, 8.955], [0.228, 10.147, 5.279]], "O": [[1.465, 4.293, 5.312], [2.315, 3.576, 2.037], [7.041, 2.723, 1.6], [3.968, 5.343, 1.595], [8.83, 4.169, 0.194], [6.067, 8.153, 4.121], [5.17, 9.571, 2.403], [7.321, 9.503, 0.551], [1.299, 6.309, 6.9], [9.541, 8.096, 3.932], [8.375, 2.01, 6.45], [2.69, 1.007, 0.013], [0.412, 3.751, 9.079], [5.835, 1.411, 5.92], [6.952, 9.071, 6.534], [0.1, 7.142, 2.458], [9.733, 8.947, 10.258], [5.912, 7.4, 10.401], [3.781, 5.396, 5.282], [4.969, 7.404, 6.189], [0.686, 9.093, 6.04], [2.858, 0.744, 6.493], [2.093, 4.991, 11.116], [4.654, 6.176, 8.756], [9.22, 2.814, 8.596], [9.151, 11.174, 0.277], [6.775, 9.492, 9.179], [10.469, 4.529, 6.954], [0.922, 1.877, 7.556], [9.13, 5.733, 2.86], [1.347, 9.089, 2.763], [10.659, 5.989, 4.947], [4.773, 10.106, 5.415], [7.97, 6.333, 5.195], [4.844, 1.461, 9.687], [3.507, 2.868, 5.019], [2.61, 2.648, 9.232], [5.92, 5.166, 3.356], [2.683, 8.321, 7.739], [0.459, 0.252, 5.79], [10.877, 10.052, 4.097], [3.082, 4.248, 7.216], [0.46, 2.558, 3.478], [4.866, 9.672, 11.195], [6.576, 3.949, 5.934], [9.55, 0.355, 8.008], [7.55, 2.212, 4.072], [9.041, 8.487, 8.041], [10.124, 9.289, 1.675], [0.461, 2.325, 0.913], [6.816, 0.601, 11.027], [3.986, 3.307, 0.203], [6.817, 7.045, 8.237], [0.436, 10.608, 11.105], [0.127, 8.462, 8.603], [5.615, 7.35, 1.924], [5.252, 1.282, 3.128], [10.034, 6.187, 0.347], [6.746, 3.157, 10.281], [1.383, 10.636, 7.984], [1.253, 0.3, 1.973], [7.26, 1.297, 8.515], [9.571, 5.291, 9.423], [6.46, 5.154, 0.75], [0.048, 4.517, 1.899], [3.093, 10.027, 1.408], [7.503, 0.254, 2.163], [2.789, 10.921, 3.781], [0.547, 1.411, 9.95]], "P": [[3.007, 4.387, 0.854], [1.121, 2.414, 9.018], [1.458, 0.52, 6.916], [8.686, 1.518, 7.873], [2.096, 10.392, 2.564], [0.74, 3.176, 2.202], [2.982, 4.095, 5.697], [7.713, 10.989, 0.735]], "Si": [[5.635, 8.807, 5.607], [10.446, 5.923, 1.912], [7.284, 3.811, 0.452], [0.378, 5.322, 6.046], [1.243, 8.987, 7.577], [1.079, 0.845, 0.362], [7.02, 2.427, 5.6], [5.525, 5.737, 1.918], [10.144, 4.149, 8.455], [6.201, 8.969, 10.608], [9.283, 6.554, 4.288], [6.426, 1.662, 9.833], [3.564, 2.068, 10.436], [10.845, 8.688, 3.034], [6.758, 1.668, 2.786], [7.435, 8.545, 7.981], [10.274, 9.895, 0.222]], "Zr": [[4.25, 0.796, 4.884], [6.102, 5.72, 5.213], [3.339, 6.467, 7.246]]}}, "run_times": ["melt and quench on the learned potential PET-MAD-S 1.6 (with VASP's single points, to correct its pressure), 6 runs (97 to 103 atoms): 8,226 to 16,694 s each on 4 vCPUs (AMD EPYC).", "r²SCAN+rVV10 relaxation in VASP, 6 runs (97 to 103 atoms): 270 to 1,710 s each on 16 vCPUs (AMD EPYC, Intel Xeon).", "r²SCAN response to a field in VASP, 4 runs (97 to 103 atoms): 805 to 2,243 s each on 16 vCPUs (AMD EPYC, Intel Xeon).", "r²SCAN response to a field in VASP (again, by damped steps, as the Born charges had missed their sum rule), 2 runs (97 atoms): 1,153 to 2,685 s each on 16 vCPUs (AMD EPYC, Intel Xeon).", "r²SCAN+rVV10 force constants in VASP, 4 runs (97 to 103 atoms): 440 to 1,108 s each on 16 vCPUs (AMD EPYC, Intel Xeon).", "r²SCAN+rVV10 elastic constants in VASP, 6 runs (97 to 103 atoms): 906 to 2,254 s each on 16 vCPUs (AMD EPYC).", "HSE06 levels in VASP, 4 runs (97 to 103 atoms): 142 to 266 s each on 16 vCPUs (Intel Xeon).", "r²SCAN optical spectrum in VASP, 4 runs (97 to 103 atoms): 474 to 1,687 s each on 16 vCPUs (AMD EPYC, Intel Xeon)."]}